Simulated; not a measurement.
{"formula": "LaMgSb2", "space_group": "P4/nmm", "property": "Mössbauer parameters", "of": {"nucleus": "121Sb"}, "method": {"name": "r²SCAN+rVV10", "program": "dft", "known_error": "In our tests its isomer shifts missed 16 measured ones by 0.5 mm/s on average, and its quadrupole couplings missed 83 measured ones of various elements, three of them Sb's, by 10% in the median."}, "notes": ["The parameters are for atoms at rest. Velocities are for the γ ray of 37.13 keV. The coupling is eQVzz, for the ground level's tabulated quadrupole moment Q of −543 mb (Stone, IAEA, INDC(NDS)-0833, 2021). A site's number counts its element's sites in the structure's order.", "The hyperfine field rests on the calculated magnetic order, leaves out its orbital and dipolar parts, and isn't given as a value. At Sb in Pd₂MnSb it was 15% too large (Phys. Rev. C 13, OSTI 7362589).", "The isomer shift is against InSb, from the density at the nucleus by a straight line that is fitted to the measured shifts of 16 sites. In our tests that line put InSb itself at +0.47 mm/s, and not at zero. How well it ranks similar crystals hasn't been tested.", "Spin–orbit coupling is left out, which can move the gradients at and beside Sb. In our tests it moved some heavy elements' by next to nothing, and Bi's in Bi₂Se₃ by over half.", "The gradients are those of the magnetic state, whose order, uneven filling of the orbitals or slight distortion can give a site a gradient or an asymmetry that the structure's symmetry forbids.", "The remaining notes are on the crystal's structure and ground state.", "r²SCAN+rVV10 can give a metal moments that are too large, or that the real one lacks, and can choose the wrong order."], "structure": {"origin_choice": 2, "cell": {"a": 4.457, "c": 11.234}, "sites": [["La", "2c", 0.25, 0.25, 0.2827], ["Mg", "2a", 0.75, 0.25, 0], ["Sb", "2b", 0.75, 0.25, 0.5], ["Sb", "2c", 0.25, 0.25, 0.8323]], "relaxed_in": "r²SCAN+rVV10", "starting_structure": "a calculated one from the Alexandria database"}, "values": {"sites": {"Sb1": {"isomer_shift_mm_per_s": -0.79, "quadrupole_coupling_mm_per_s": 15.65, "Vzz_1e21_V_per_m2": -35.7, "asymmetry": 0, "Vzz_axis": "along c", "contact_hyperfine_field_T": null}, "Sb2": {"isomer_shift_mm_per_s": 0.91, "quadrupole_coupling_mm_per_s": -2.54, "Vzz_1e21_V_per_m2": 5.8, "asymmetry": 0, "Vzz_axis": "along c", "contact_hyperfine_field_T": null}}, "mean_isomer_shift_mm_per_s": 0.06}, "ground_state": {"method": "r²SCAN+rVV10", "program": "dft", "energy_above_hull_meV_per_atom": 62, "magnetic_order": "ferromagnetic", "kind_of_order_is_decided_in_this_method": false}, "notes_on_the_results": {"notes": ["At Sb1 the calculation gives a contact hyperfine field of −2.0 T, counted as positive along the crystal's net spin moment.", "At Sb2 the calculation gives a contact hyperfine field of +10.0 T, counted as positive along the crystal's net spin moment.", "By Löwdin's projections, Sb1's valence shell holds 1.64 s and 3.41 p electrons, of which the p orbital along the axis of Vzz holds 1.36 electrons, and the two across it 1.02 each on average; Sb2's valence shell holds 1.66 s and 4.33 p electrons, of which the p orbital along the axis of Vzz holds 1.44 electrons, and the two across it 1.44 each on average. These counts move charge from anions to cations, so they compare only between sites with like neighbours, and to about 0.03 electron. In our tests such counts followed large changes of a gradient, but not always those of about 10%. In a few test crystals an s electron was worth about −19 mm/s of shift, and a p electron +1."]}, "run_times": {"this_property": ["r²SCAN+rVV10 single point with electric field gradients, 2 runs (8 atoms, spin-polarised): 45 s (784 k-points) and 66 s (1,690 k-points) on 16 vCPUs (AMD EPYC).", "r²SCAN+rVV10 single point (8 atoms, 384 k-points, spin-polarised): 29 s on 16 vCPUs (AMD EPYC).", "Together these used 37 vCPU-minutes."]}}